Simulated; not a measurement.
{"formula": "Zr2Te3", "space_group": "C2/m", "property": "relaxed structure and formation energy", "method": {"name": "r²SCAN+rVV10", "program": "dft", "known_error": "On compounds with a large volume per atom in our tests, it missed measured formation enthalpies by 0.06 eV per atom and volumes by 1.7% on average. Its competing phases and elements may have used any of our builds. Put on one zero, their energies agreed within 0.13 meV per atom in nine of ten, but about one magnetic run in fifty ended in another state."}, "notes": ["A learned potential took the relaxation's first steps, and DFT finished it. No distortion of lower symmetry was looked for, except any that an order of spins or orbitals brings, so the crystal may be unstable against one.", "The values with spin–orbit coupling rest on a further run, with no atom moved. All the others leave it out.", "The hull is built from a list of measured and predicted phases of these elements, in the same method. Most of those were relaxed by a learned potential and then loosely by DFT, which in a few left the potential's cell as it was.", "In our tests the cohesive energies of 22 transition metals missed by 0.4 eV per atom on average, and a compound carries its elements' errors in proportion.", "The states at the Fermi level are averaged over about 0.1 eV.", "A label such as Zr1 counts that element's sites, in the structure's order.", "The formation energy is relative to ω-Zr (lower in r²SCAN+rVV10 than its usual form) and trigonal Te."], "structure": {"cell": {"a": 15.086, "b": 4.038, "c": 10.991, "beta": 122.64}, "sites": [["Zr", "4i", 0.146, 0, 0.3549], ["Zr", "4i", 0.2484, 0, 0.1443], ["Te", "4i", 0.1011, 0, 0.8301], ["Te", "4i", 0.3679, 0, 0.464], ["Te", "4i", 0.3841, 0, 0.8495]], "relaxed_in": "r²SCAN+rVV10", "before_relaxation": {"source": "a calculated one from the Alexandria database", "space_group": "C2/m", "cell": {"a": 15.345, "b": 3.972, "c": 11.112, "beta": 123.51}, "sites": [["Zr", "4i", 0.1484, 0, 0.3602], ["Zr", "4i", 0.249, 0, 0.1353], ["Te", "4i", 0.0962, 0, 0.8224], ["Te", "4i", 0.3673, 0, 0.4601], ["Te", "4i", 0.3829, 0, 0.8512]]}}, "values": {"formation_energy_eV_per_atom": -1.046, "energy_above_hull_meV_per_atom": 33, "cohesive_energy_eV_per_atom": 4.94, "band_gap_eV": 0.0, "states_at_fermi_level_per_eV_per_atom": 0.49, "unenhanced_sommerfeld_coefficient_mJ_per_K2_per_mol_of_atoms": 1.15, "density_g_per_cm3": 6.66, "volume_Å3_per_atom": 28.2, "magnetic_order": "none", "formation_energy_with_spin_orbit_eV_per_atom": -1.039, "band_gap_with_spin_orbit_eV": 0.0, "states_at_fermi_level_with_spin_orbit_per_eV_per_atom": 0.49, "dimensions_of_bonding": 3, "is_polar": false, "nearest_neighbours_Å": {"Zr–Te": 2.87}, "neighbours": {"Zr1": "6 Te at 2.87 to 3.14 Å and 3 Zr (1 at 3.41 and 2 at 3.65 Å) [ZrTe₆ octahedron, angles 82 to 102°]", "Zr2": "6 Te at 2.87 to 2.96 Å and 3 Zr (1 at 3.41 and 2 at 3.78 Å) [ZrTe₆ octahedron, angles 86 to 100°]", "Te1": "4 Zr (1 at 2.93, 2 at 2.94 and 1 at 3.14 Å)", "Te2": "4 Zr (1 at 2.88, 2 at 2.92 and 1 at 2.96 Å)", "Te3": "4 Zr at 2.87 Å and 1 Te at 3.27 Å"}, "lowest_mixture_of_other_formulas": [{"formula": "Zr5Te8", "space_group": "C2/m", "share_of_atoms": 0.867, "formation_energy_eV_per_atom": -1.08, "structure_is_by_analogy": true}, {"formula": "ZrTe", "space_group": "P-6m2", "share_of_atoms": 0.133, "formation_energy_eV_per_atom": -1.074, "structure_is_from": "the Materials Project"}], "energy_above_that_mixture_meV_per_atom": 33}, "notes_on_the_results": {"notes": ["Through its 6 Te, each Zr shares a face with 1 Zr, edges with 4 Zr, and corners with 7 Zr (Zr–Te–Zr 126 to 134°).", "Another structure of this formula, one from the Materials Project in space group R-3, lies 31 meV per atom below the crystal. That structure has a formation energy of −1.077 eV per atom and 28.3 Å³ per atom, and is listed with 10 atoms in its primitive cell. On its own mesh of k-points, that structure's gap is zero in r²SCAN+rVV10.", "No lower state came from starting with parallel or opposed spins. The first, coarse run had moments, which died in the relaxation."]}, "run_times": {"relaxation_and_ground_state": ["The learned potential PET-MAD, first guess at the structure, which DFT may not use (10 atoms): 13 s on 4 vCPUs (Intel Xeon).", "r²SCAN+rVV10 single point, 2 runs (10 atoms): 15 s (120 k-points, light settings) and 25 s (36 k-points, spin-polarised) on 4 vCPUs (AMD EPYC).", "r²SCAN+rVV10 single point, 10 runs: from 7 s (10 atoms, 160 k-points, light settings) to 22 s (20 atoms, 60 k-points, spin-polarised, light settings) on 16 vCPUs (AMD EPYC), summing to 2.4 min.", "r²SCAN+rVV10 relaxation, 2 runs (10 atoms, 144 k-points, spin-polarised, 8 steps): 37 to 40 s each on 16 vCPUs.", "r²SCAN+rVV10 single point with band energies (10 atoms, 180 k-points, bands at 225 k-points): 20 s on 16 vCPUs (AMD EPYC).", "r²SCAN+rVV10 single point with density of states (10 atoms, 81 k-points, 648-point k-mesh for the density of states): 15 s on 16 vCPUs (AMD EPYC).", "r²SCAN+rVV10+SOC single point with density of states (10 atoms, 81 k-points, 648-point k-mesh for the density of states): 52 s on 16 vCPUs (AMD EPYC).", "Together these used 86 vCPU-minutes."]}}